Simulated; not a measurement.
{"formula": "Sc2Pd2Ag", "space_group": "C2/c", "property": "electric field gradients and quadrupole couplings", "method": {"name": "r²SCAN", "program": "our DFT code", "known_error": "In our tests on 74 crystals, 83 quadrupole couplings of various elements lay typically 10% from the measured ones, and within 25% four times in five, though small ones can be far off."}, "notes": ["The gradients are for atoms at rest. Vzz is the tensor's principal value of largest size. A coupling is the size of eQVzz/h, for the isotope's tabulated quadrupole moment Q (Stone, IAEA, INDC(NDS)-0833, 2021).", "The gradient at Pd is what is left of large parts that cancel. In our repeats of gradients over 0.3 × 10²¹ V/m² that passed our other checks, our DFT code's and VASP's sizes differed by over a quarter at 3 of 36 sites of Pd and 12 of 55 of Pt."], "caution": "Some of these results are doubtful; see the notes after them.", "structure": {"cell": {"a": 9.784, "b": 5.214, "c": 7.629, "beta": 111.29}, "sites": [["Sc", "8f", 0.1586, 0.1578, 0.1494], ["Pd", "8f", 0.1246, 0.3588, 0.4866], ["Ag", "4e", 0, 0.7656, 0.25]], "relaxed_in": "r²SCAN", "starting_structure": "a calculated one from the Alexandria database"}, "values": {"sites": {"Sc": {"Vzz_1e21_V_per_m2": 0.94, "asymmetry": 0.93, "Vzz_axis": "at 56° to its shortest bond (to Pd)", "isotope": "45Sc", "quadrupole_coupling_size_MHz": 4.99, "highest_NQR_line_MHz": 0.97}, "Pd": {"Vzz_1e21_V_per_m2": 11.4, "asymmetry": 0.77, "isotope": "105Pd", "quadrupole_coupling_size_MHz": 182, "highest_NQR_line_MHz": 49.9}, "Ag": {"Vzz_1e21_V_per_m2": 6.18, "asymmetry": 0.98}}}, "ground_state": {"method": "r²SCAN", "program": "our DFT code", "energy_above_hull_meV_per_atom": 90, "magnetic_order": "none"}, "notes_on_the_results": {"notes": ["At Pd and Ag, a coarser mesh of k-points may change the gradient by up to a quarter, or by 0.04 × 10²¹ V/m² where it is small.", "Where the asymmetry is near 1, Vzz's sign and axis say little."]}, "run_times": {"this_property": ["Our DFT code, r²SCAN single point with electric field gradients, 2 runs (10 atoms): 37 s (1,152 k-points) and 60 s (2,304 k-points) on 16 vCPUs (Intel Xeon)."]}}